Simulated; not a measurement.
{"step": "CH3C(CH2)N* → CH2C(CH2)N* + H*", "face": "NiSi(111)", "about": "Part of a network of reactions for the thermal atomic layer deposition of NiSi on itself. The slab was cut from the crystal at rev-vdW-DF2's lattice (a = 5.156, b = 3.364, c = 5.600 Å), and is 8.2 Å thick, with its lowest 57% of atoms held and Ni and Si outermost. In rev-vdW-DF2 it had the lowest surface energy, by only 1 to 3%, of 39 endings of 9 low-index faces that aren't polar, each in its smallest cell, at chemical potentials midway between those of the film's equilibria with its two neighbouring solids. In rev-vdW-DF2's tests of this slab with Cl, CO and an adatom, a finer k-mesh than the energies' moved an energy of adsorption by up to 0.01 eV (0.8%), a wider cell (where the site was the same) by 0.009 eV (0.7%), and more held layers by 0.03 eV (2.3%), where the percentages are of those energies' mean size.", "method": "Plane-wave PAW DFT in our DFT code. rev-vdW-DF2 made the structures and vibrations, from starts that learned potentials proposed, and r²SCAN+rVV10, optB88-vdW and RPBE are single points on those structures. optB88-vdW is close kin to rev-vdW-DF2, so their agreement shows little, and RPBE has no dispersion, so it binds large fragments too weakly. A star marks what is adsorbed. Each fragment is alone in its cell on a clean face, where a film that grows is crowded and rough. Energies are electronic, with no zero-point energy unless they say so. The slab is Ni42Si48, with its lowest 51 atoms held, in a cell of 1.16 nm² by 25 Å, with a dipole correction. Its k-mesh is 2×2 shifted for structures and 3×3 shifted for energies, which are extrapolated from a Gaussian smearing of 0.2 eV. Each energy had a search for lower electronic states. rev-vdW-DF2's also tested for a magnet, and the other methods have spin only where it found one. Wavenumbers are with the slab held still, so by the reduced mass the stretch of a bond to one of its atoms is too low, by up to about half where that atom is much the lighter. Reactants and products are each at their lowest found, and apart, from runs that aren't among those timed here. Atoms count as bonded within 1.22 times the sum of their covalent radii plus 0.1 Å, and hollows of different stacking aren't told apart.", "search": "The learned potential PET-MAD began 18 scans and 40 guesses with the bonds half made, and refined the lowest, which it also tried at 24 other places. Another learned potential climbed from 32 copies of the lowest tops. DFT tried 3 of the lowest paths, and a lower one may exist. Moves between sites and conformers are taken to be faster than the step. One calculator jumped between all these structures, which is the likely cause of any warning on its trajectory's energy.", "known_errors": ["Against 15 barriers of small molecules on Ru, Rh, Ir and NiAl, derived from measurements (three are those of functionals that match molecular beams, one of them RPBE), the mean absolute error was 0.41 eV (46% of the mean size) in rev-vdW-DF2, 0.50 (55%) in r²SCAN+rVV10, 0.35 (39%) in optB88-vdW and 0.16 (18%) in RPBE. On average rev-vdW-DF2 put the 7 from the gas 0.56 eV (77%) too low, the 5 splittings on the surface 0.29 eV (31%) too low and the 3 recombinations 0.28 eV (22%) too high. In rev-vdW-DF2, 29 differences between them of over 0.2 eV (0.87 on average) were 58% off, and 86% had the right sign. So rev-vdW-DF2 missed our pass mark (0.2 eV and 25%, with differences under 50% off and 85% right in sign). RPBE met it. Trends between faces are barely tested. No measured case had a halogen, a precursor or a large ligand, or was on Mo or a silicide.", "A random 162 steps were searched again on PET-MAD alone, about three times as hard and from another seed. In rev-vdW-DF2 its top was over 0.1 eV lower (about 14% of a typical barrier) in 24, and that much higher in 11. Only 10 of the lower ones were converged saddles that lead to the products, and those were at most 0.5 eV lower.", "As a test of the program alone, VASP made r²SCAN+rVV10 single points on the same structures for 1099 steps of smaller fragments without spin. Its barriers differed from our DFT code's by a mean 0.004 eV (0.6% of their mean size), and by at most 0.03."], "outcome": "The top is a saddle that was converged on DFT's forces, with a negative curvature along its mode. DFT relaxations from its two sides gave the structures before and after it. Those could stop at 0.05 eV/Å, so either may be a shelf and no true minimum.", "top_above_the_reactants_eV": {"rev-vdW-DF2": 1.09, "r²SCAN+rVV10": 1.15, "optB88-vdW": 1.14, "RPBE": 1.15, "range": "0.06 eV, 5% of their mean size (0.06 eV without RPBE)"}, "reaction_energy_eV": {"rev-vdW-DF2": -0.33, "r²SCAN+rVV10": -0.58, "optB88-vdW": -0.32, "RPBE": -0.22, "range": "0.36 eV, 99% of their mean size (0.26 eV without RPBE)", "signs": "agree"}, "rates": {"about": "By transition-state theory, at kT/h over the highest in free energy of the top and the two sides, with no tunnelling, diffusion or count of equivalent paths. Where two fragments meet, a constant is per site, and is to be multiplied by both coverages. The adsorbate's atoms vibrate harmonically on a rigid slab, with imaginary modes and those under 50 cm⁻¹ raised to that, which understates the entropy of what is loosely bound.", "°C": [200, 300, 400], "forward": {"rev-vdW-DF2_zero_point_change_to_the_top_eV": -0.17, "rev-vdW-DF2_prefactor_over_the_top_at_300_°C_per_s": "1.9e+12", "log10_rate_constant_per_s": {"rev-vdW-DF2": [2.4, 4.2, 5.4], "r²SCAN+rVV10": [1.8, 3.6, 5.0], "optB88-vdW": [2.0, 3.8, 5.1], "RPBE": [1.8, 3.6, 5.0], "range": [0.6, 0.6, 0.4], "range_without_RPBE": [0.6, 0.6, 0.4]}}, "backward": {"rev-vdW-DF2_zero_point_change_to_the_top_eV": -0.09, "rev-vdW-DF2_prefactor_over_the_top_at_300_°C_per_s": "1.2e+13", "log10_rate_constant_per_s": {"rev-vdW-DF2": [-1.1, 1.4, 3.2], "r²SCAN+rVV10": [-4.5, -1.3, 0.9], "optB88-vdW": [-1.5, 1.1, 2.9], "RPBE": [-0.6, 1.8, 3.6], "range": [3.9, 3.1, 2.7], "range_without_RPBE": [3.4, 2.7, 2.3]}}}, "in_rev-vdW-DF2": {"apart": {"CH3C(CH2)N*": "C to 1 Si; N to 1 Ni and 1 Si", "CH2C(CH2)N*": "C to 1 Si (×2); N to 1 Ni and 1 Si", "H*": "H to 1 Si"}, "along_the_path": {"before": {"eV_against_the_top_on_the_structures_mesh": -0.94, "parting_C5–H8_Å": 1.1, "bonded": "C to 1 Si; N to 2 Si"}, "top": {"eV_against_the_top_on_the_structures_mesh": 0.0, "parting_C5–H8_Å": 1.78, "bonded": "C to 1 Si; H to 1 Ni; N to 2 Si"}, "after": {"eV_against_the_top_on_the_structures_mesh": -0.22, "parting_C5–H8_Å": 2.83, "bonded": "C to 1 Si; H to 1 Ni and 1 Si; N to 2 Si"}}, "at_the_top": {"bonds_to_the_slab_Å": {"C1–Si(s)": [1.98], "H8–Ni(s)": [1.6], "N9–Si(s)": [1.81, 1.86]}, "own_bonds_Å": {"C1–H2": 1.1, "C1–H3": 1.1, "C1–C4": 1.48, "C4–C5": 1.38, "C5–H6": 1.09, "C5–H7": 1.09, "C4–N9": 1.39}, "bader_charge_e": -1.91, "bader_charges_e": {"C1": -0.57, "H2": 0.04, "H3": 0.03, "C4": 0.4, "C5": -0.07, "H6": 0.04, "H7": 0.04, "H8": -0.07, "N9": -1.75}, "work_function_eV": {"clean": 4.92, "with_it": 4.53}, "d_band_centre_of_the_bonded_atoms_when_clean_eV": -2.02, "largest_move_of_a_slab_atom_Å": 0.17, "wavenumbers_cm-1": "343i 149 207 281 374 380 418 499 591 632 676 740 769 784 902 991 1017 1053 1107 1251 1369 1407 1525 2951 3026 3056 3151", "structure_Å": "C1 0.00 0.00 1.81; H2 -0.77 0.78 1.68; H3 0.68 0.28 2.62; C4 -0.56 -1.36 1.96; C5 0.10 -2.29 2.72; H6 -0.25 -3.32 2.78; H7 0.86 -1.98 3.45; H8 1.04 -2.56 1.23; N9 -1.42 -1.82 0.97; Si(s) 0.91 -0.03 0.06; Ni(s) 1.62 -2.33 -0.25; Si(s) -2.31 -0.79 -0.23; Si(s) -0.56 -2.93 -0.25"}}, "notes_on_the_results": {"doubts": ["CH2C(CH2)N* moves an atom of the slab by 0.97 Å, so it doesn't simply lie on the face as that was cut."]}, "run_times": ["a search for a fragment's poses with the learned potential PET-MAD (99 atoms): 627 s on 16 vCPUs (AMD EPYC).", "a search for a step's saddles with the learned potential PET-MAD (99 atoms): 824 s on 16 vCPUs (AMD EPYC).", "rev-vdW-DF2 search for a saddle and its ends in our DFT code, with the learned potential PET-MAD choosing the steps (99 atoms): 637 s on 16 vCPUs (AMD EPYC).", "rev-vdW-DF2 relaxation of a slab in our DFT code (90 atoms): 40 s on 16 vCPUs (AMD EPYC).", "rev-vdW-DF2 single point on a slab in our DFT code, with a search for lower electronic states, 3 runs (90 to 99 atoms): 27 to 255 s each on 16 vCPUs (AMD EPYC).", "r²SCAN+rVV10 single point on a slab in our DFT code, with a search for lower electronic states, 2 runs (90 to 99 atoms): 126 to 175 s each on 16 vCPUs (AMD EPYC).", "optB88-vdW single point on a slab in our DFT code, with a search for lower electronic states, 2 runs (90 to 99 atoms): 44 to 49 s each on 16 vCPUs (AMD EPYC).", "RPBE single point on a slab in our DFT code, with a search for lower electronic states, 2 runs (90 to 99 atoms): 29 to 38 s each on 16 vCPUs (AMD EPYC).", "searches for saddles and their ends with a learned potential, and not DFT (99 atoms): 23 s on one shared H100.", "rev-vdW-DF2 force constants of an adsorbate by finite differences in our DFT code, 2 runs (99 atoms): 297 to 376 s each on 16 vCPUs (AMD EPYC)."]}